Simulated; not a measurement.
{"formula": "BaSrAg5Al5", "space_group": "Amm2", "property": "plasma frequency and Fermi velocity", "method": {"name": "r²SCAN", "program": "The DFT code and BoltzTraP2 26.3.1", "known_error": "In our tests on 28 metals, its plasma frequencies missed the measured ones by 13% in the median and were mostly too high, most of all in the magnets Fe and FeSn, at 1.7 and 2.6 times the measured."}, "notes": ["BoltzTraP2 interpolated the bands from 360 irreducible k-points. The sums over the Fermi surface are at 300 K, without spin–orbit coupling. The plasma frequency is Drude's, unscreened. All electrons are taken to have one mean free path λ, which isn't calculated. Correlations that make electrons heavier are left out."], "structure": {"cell": {"a": 5.473, "b": 10.877, "c": 8.758}, "sites": [["Ba", "2a", 0, 0, 0], ["Sr", "2b", 0.5, 0, 0.358], ["Ag", "2a", 0, 0, 0.6036], ["Ag", "4d", 0, 0.1922, 0.3797], ["Ag", "4e", 0.5, 0.1955, 0.9286], ["Al", "2b", 0.5, 0, 0.7447], ["Al", "8f", 0.2501, 0.2076, 0.6554]], "relaxed_in": "r²SCAN", "starting_structure": "a calculated one, made by putting other elements into a structure from the Materials Project or the Crystallography Open Database and relaxing it with the learned potential PET-OMat"}, "values": {"plasma_frequency_eV": 3.02, "rms_fermi_velocity_1e5_m_per_s": 4.68, "resistivity_times_mean_free_path_1e-16_ohm_m2": 27.0, "lowest_plasma_frequency_eV": 2.93, "highest_plasma_frequency_eV": 3.15, "resistivity_times_mean_free_path_along_best_axis_1e-16_ohm_m2": 25.6, "resistivity_times_mean_free_path_along_worst_axis_1e-16_ohm_m2": 29.9}, "ground_state": {"method": "r²SCAN", "program": "dft", "energy_above_hull_meV_per_atom": 6, "magnetic_order": "none"}, "notes_on_the_results": {"notes": ["The plasma frequency is 3.15 eV along c, 2.97 along b and 2.93 along a, with a root mean square of 3.02. On their own k-mesh, these sums have 0.35 states per eV and atom at the Fermi level.", "The resistivity times λ is 25.6 × 10⁻¹⁶ Ω m² along c, 25.9 along b and 29.9 along a, with a harmonic mean of 27.0."]}, "run_times": {"this_property": ["r²SCAN single point with band energies, 5 runs (12 atoms, 192 k-points): from 15 s (bands at 58 k-points) to 48 s (bands at 320 k-points) on 16 vCPUs (AMD EPYC), summing to 2.8 min.", "BoltzTraP2, band interpolation and Boltzmann transport, 3 runs (12 atoms, 5 bands): from 4 s (360 irreducible k-points) to 6 s (144 irreducible k-points) on 4 vCPUs (AMD EPYC), summing to 16 s.", "Together these used 46 vCPU-minutes."]}}